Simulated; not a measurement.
{"formula": "Sr3CaSb2S", "space_group": "Immm", "property": "Bader charges", "method": {"name": "r²SCAN+rVV10, with Bader's analysis of the density", "program": "our DFT code", "known_error": "In our tests on over 100 crystals, our DFT code's and VASP's mean charges of an element differed by 0.01 e in the median, and by about 0.3 e at most, in perchlorates, where our DFT code's match a calculation with all the electrons."}, "notes": ["Sites are numbered by element in the order of the structure's list, and are given only where an element's atoms differ by 0.05 e or more.", "A Bader charge is not an oxidation state: in a salt it's usually smaller, and in an alloy it also counts how the atoms share the space.", "Our own script averages the atoms' charges, and gives any maximum of the density on a bond between two like atoms of a non-metal or metalloid to those atoms.", "The values leave out spin–orbit coupling.", "The remaining notes are on the crystal's structure and ground state.", "Without spin–orbit coupling, a narrow gap in r²SCAN+rVV10 of a compound of Sb, Te, Hg or Tl can be too wide as well as too narrow.", "With spin–orbit coupling a gap in r²SCAN+rVV10 is usually too narrow, so it needn't be nearer the real one than the gap without."], "structure": {"cell": {"a": 5.209, "b": 5.393, "c": 17.2}, "sites": [["Sr", "2a", 0, 0, 0], ["Sr", "4j", 0.5, 0, 0.3239], ["Ca", "2c", 0.5, 0.5, 0], ["Sb", "4j", 0.5, 0, 0.1327], ["S", "2d", 0.5, 0, 0.5]], "relaxed_in": "r²SCAN+rVV10", "starting_structure": "a calculated one from the Alexandria database"}, "values": {"mean_charges_e": {"Sr": 1.43, "Ca": 1.42, "Sb": -2.08, "S": -1.56}, "charges_of_unlike_sites_e": {"Sr1": 1.39, "Sr2": 1.46}, "mean_basin_volumes_Å3": {"Sr": 22.3, "Ca": 15.0, "Sb": 65.2, "S": 29.4}}, "ground_state": {"method": "r²SCAN+rVV10", "program": "our DFT code", "energy_above_hull_meV_per_atom": 77, "magnetic_order": "none"}, "run_times": {"this_property": ["Our DFT code, r²SCAN+rVV10 single point with Bader charges (7 atoms, 147 k-points): 15 s on 4 vCPUs (AMD EPYC)."]}}